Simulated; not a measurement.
{"formula": "Th2Zn2In", "space_group": "Cmmm", "property": "electric field gradients and quadrupole couplings", "method": {"name": "r²SCAN", "program": "dft", "known_error": "In our tests on 74 crystals, 83 quadrupole couplings of various elements lay typically 10% from the measured ones, and within 25% four times in five, though small ones can be far off."}, "notes": ["The gradients are for atoms at rest. Vzz is the tensor's principal value of largest size. A coupling is the size of eQVzz/h, for the isotope's tabulated quadrupole moment Q (Stone, IAEA, INDC(NDS)-0833, 2021).", "Spin–orbit coupling is left out, which can move the gradients at and beside Th and In. In our tests it moved some heavy elements' by next to nothing, and Bi's in Bi₂Se₃ by over half.", "We haven't compared a gradient at Th with measurement, so the known error doesn't cover it."], "caution": "Some of these results are doubtful; see the notes after them.", "values": {"sites": {"Th": {"Vzz_1e21_V_per_m2": 8.11, "asymmetry": 0.88, "isotope": "229Th", "quadrupole_coupling_size_MHz": 610, "highest_NQR_line_MHz": 164}, "Zn": {"Vzz_1e21_V_per_m2": -2.37, "asymmetry": 0.88, "isotope": "67Zn", "quadrupole_coupling_size_MHz": 6.99, "highest_NQR_line_MHz": 1.89}, "In": {"Vzz_1e21_V_per_m2": 9.84, "asymmetry": 0.86, "Vzz_axis": "along c", "isotope": "115In", "quadrupole_coupling_size_MHz": 184, "highest_NQR_line_MHz": 28.7}}}, "structure": {"cell": {"a": 4.545, "b": 14.434, "c": 3.701}, "sites": [["Th", "4i", 0, 0.1263, 0], ["Zn", "4j", 0, 0.2981, 0.5], ["In", "2c", 0.5, 0, 0.5]], "relaxed_in": "r²SCAN", "starting_structure": "a calculated one from the Alexandria database"}, "ground_state": {"method": "r²SCAN", "program": "dft", "energy_above_hull_meV_per_atom": 0, "magnetic_order": "none"}, "notes_on_the_results": {"notes": ["By Löwdin's projections, In's p orbital along the axis of Vzz holds 0.71 electrons, and the two across it 0.88 each on average. These counts move charge from anions to cations, so they compare only between sites with like neighbours, and to about 0.03 electron. In our tests an imbalance of under 0.2 electron followed the gradient poorly.", "At Th and Zn, a coarser mesh of k-points may change the gradient by up to a quarter, or by 0.04 × 10²¹ V/m² where it is small.", "Where the asymmetry is near 1, Vzz's sign and axis say little."]}, "run_times": {"this_property": ["r²SCAN single point with electric field gradients (5 atoms, 3,234 k-points): 17 s on 16 vCPUs (Intel Xeon).", "r²SCAN single point with electric field gradients (5 atoms, 1,728 k-points): 18 s on 4 vCPUs (AMD EPYC).", "r²SCAN single point (5 atoms, 756 k-points): 10 s on 4 vCPUs (AMD EPYC).", "Together these used 6.4 vCPU-minutes."]}}